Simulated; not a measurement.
{"formula": "Hf4MnZn3", "space_group": "P4/mmm", "property": "plasma frequency and Fermi velocity", "method": {"name": "r²SCAN", "program": "The DFT code and BoltzTraP2 26.3.1", "known_error": "In our tests on 28 metals, its plasma frequencies missed the measured ones by 13% in the median and were mostly too high, most of all in the magnets Fe and FeSn, at 1.7 and 2.6 times the measured."}, "notes": ["BoltzTraP2 interpolated the bands from 900 irreducible k-points. The sums over the Fermi surface are at 300 K, without spin–orbit coupling. The plasma frequency is Drude's, unscreened. All electrons are taken to have one mean free path λ, which isn't calculated. Correlations that make electrons heavier are left out."], "values": {"plasma_frequency_eV": 2.65, "rms_fermi_velocity_1e5_m_per_s": 3.61, "resistivity_times_mean_free_path_1e-16_ohm_m2": 26.9, "lowest_plasma_frequency_eV": 1.22, "highest_plasma_frequency_eV": 3.13, "resistivity_times_mean_free_path_along_best_axis_1e-16_ohm_m2": 19.5, "resistivity_times_mean_free_path_along_worst_axis_1e-16_ohm_m2": 117}, "structure": {"cell": {"a": 3.236, "c": 13.121}, "sites": [["Hf", "2g", 0, 0, 0.114], ["Hf", "2g", 0, 0, 0.3717], ["Mn", "1c", 0.5, 0.5, 0], ["Zn", "1d", 0.5, 0.5, 0.5], ["Zn", "2h", 0.5, 0.5, 0.2442]], "relaxed_in": "r²SCAN", "starting_structure": "a calculated one from the Alexandria database"}, "ground_state": {"method": "r²SCAN", "program": "dft", "energy_above_hull_meV_per_atom": 21, "magnetic_order": "none"}, "notes_on_the_results": {"notes": ["The plasma frequency is 3.13 eV in the ab plane and 1.22 along c, with a root mean square of 2.65. On their own k-mesh, these sums have 0.35 states per eV and atom at the Fermi level.", "The resistivity times λ is 19.5 × 10⁻¹⁶ Ω m² in the ab plane and 117 along c, with a harmonic mean of 26.9."]}, "run_times": {"this_property": ["r²SCAN single point with band energies, 2 runs (8 atoms, 324 k-points): 26 s (bands at 70 k-points) and 36 s (bands at 162 k-points) on 4 vCPUs (AMD EPYC).", "r²SCAN single point with band energies, 5 runs (8 atoms, 324 k-points): from 11 s (bands at 360 k-points) to 21 s (bands at 900 k-points) on 16 vCPUs (AMD EPYC), summing to 73 s.", "BoltzTraP2, band interpolation and Boltzmann transport, 4 runs (8 atoms, 5 bands): from 4 s (70 irreducible k-points) to 10 s (900 irreducible k-points) on 4 vCPUs (AMD EPYC), summing to 22 s.", "Together these used 25 vCPU-minutes."]}}